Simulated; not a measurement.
{"property": "capture of carriers at a defect's level", "host": "silicon", "formula": "Si", "space_group": "Fd-3m", "defect": "an interstitial N next to an interstitial O", "symbol": "N_i–O_i", "level": "(0/-1)", "series": ["Capture at the levels of N_i–O_i in silicon", "Capture at the (0/-1) level of N_i in silicon, alone and with a neighbouring defect", "Capture at the (0/-1) level of O_i in silicon, alone and with a neighbouring defect"], "method": "Every value is calculated by DFT, and not measured, in our plane-wave PAW DFT code. Each is under its method's name: the screened hybrid HSE06; DD-r²SCAN, which is r²SCAN with a share of 1/ε∞ = 0.089 of unscreened exact exchange; the middle-range hybrid HISS; or plain r²SCAN, whose gap is too narrow. The cell has 216 sites, on r²SCAN's lattice, with a shifted 2×2×2 k-mesh and smooth cutoffs centred on 510 eV (HSE06 and HISS) and 540 eV (DD-r²SCAN and r²SCAN). Each charge's start came from a search of many sites, shapes and spins in r²SCAN and HSE06, on an earlier build. HSE06 relaxed those starts. To find two states that a downhill path joins, one charge's structure is then given the other charge and relaxed. Each method relaxed both states at those spins, and followed each along the line through the minima, with closed shells kept unpolarised. Lower electronic states were searched for at both minima's structures, and not at the other points. The points take a looser SCF tolerance than the default, which moved a test's energy by under 0.2 meV. Where the carrier leaves its orbital on the defect, the difference of the two curves is extended as a straight line. Levels have Kumagai and Oba's correction (Phys. Rev. B 89, 195205), and count from that method's own band edges. Cross-sections follow Alkauskas, Yan and Van de Walle (Phys. Rev. B 90, 075202), on each method's anharmonic curves. All take HSE06's electron–phonon coupling with the bands within 26 meV of the edge, uncorrected for the cell's charge, and a point charge's Sommerfeld factor at HSE06's harmonic mean mass. That analysis is by our own code. There is no spin–orbit coupling, dispersion term, vibrational entropy or narrowing of the gap by vibrations.", "lab_check": {"result": "This kind missed most of the marks that were set before it was compared with measurements. Only its levels passed. The figures are HSE06's, mostly for Si, Ge and GaN, and no gate oxide or silicon nitride was checked.", "levels": "Passed in HSE06 and DD-r²SCAN, and missed in the other two. 55 of 57 were found, and missed by 0.13 eV on average (10% of the gap), and by up to 0.67. DD-r²SCAN's missed by 0.13, HISS's by 0.18 and r²SCAN's by 0.28. Differences within a host missed by 0.14 eV, which is 90% of their mean size, though those over 0.2 eV had the right sign in 93% of pairs. The only three in oxides (Ga₂O₃ and ZnO) were all about 0.4 eV too shallow (34 to 71% of their depth). HSE06's gaps of GaN and AlN are 8% too narrow, and the other hybrids' 5 to 16% too wide. Oxides' gaps may be further off.", "relaxation_energies": "Missed. 20 were too large by 0.17 eV on average (53% of the measured mean), as an offset and not a factor, and the other hybrids' were larger still. In GaN about 0.07 eV of that comes from how the measured ones are defined. Changes within a host were good to 28%, and those over 0.1 eV had the right sign in 96% of pairs. Ten phonon energies were 37% too low, largely as they leave out the ions beyond the cell.", "light": "Missed. All 16 energies were too low, by 0.45 eV on average (17%; DD-r²SCAN's missed by 12% and HISS's by 11%) and by up to 1.3 in ZnO, though changes over 0.2 eV within a host all had the right sign. Ten widths in GaN were within 11% on average, but their order was unreliable.", "cross_sections": "Missed badly. 30 of 44 got a value. The 16 that release under three times their relaxation energy were off by a median factor of 10, and by up to 10⁵. The other 14 were off by a median factor of about 6,000, and by up to 10¹⁰ or more, nearly all too low, as were all 7 at attractive centres.", "barriers": "Missed. The cross-sections' own had a value for only 11, which missed by 0.02 eV on average, or as much as their size. Of the 16 classical barriers on the curves, 8 were under 0.1 eV, and the rest were 0.12 to 2.3 eV. So a high barrier or a small cross-section here doesn't show that the real capture is slow."}, "known_error": "A random sample, of 69 levels of 25 defects, was repeated in HSE06 in a cell about twice as large, at one k-point. In gaps over 2 eV the levels moved by 0.3% of the gap on average, the relaxation energies by 1.5% of their mean and the barriers by 5% of theirs. In narrower gaps those were 1.3%, 7% and 27%, the last mostly in a few cases. Cross-sections typically moved under twofold, but at worst by over 10⁵ (in Ge). By the later, fuller set of those repeats, about one in nine distances between the minima, and one in seven Huang–Rhys factors, moved by 10% or more. Searching 26 crossings in all coordinates changed their barriers by about 20% of their mean, and lowered 5 by over 0.1 eV. In a small cell, VASP's HSE06 repeated 172 sums of the two relaxation energies to 0.3% of their mean in the wider gaps, and to 0.5% in the narrower. In one more it ended in another electronic state, and was 55% higher. A barrier that rests on an extended curve is rough. Searching 61 defects again, with three times the random moves, found a lower state at 7 of their 183 stable charges (4%).", "definitions": "Q is the mass-weighted distance along the straight line from the higher charge's minimum (x = 0) to the lower's (x = 1). A charge's relaxation energy is its energy at the other's structure above its own minimum. Its phonon energy is from the cell's curvature along Q about that minimum, and its Huang–Rhys factor counts the phonons in its relaxation. A barrier on the curves is the least classical energy at which the two states meet, with the carrier at its band's edge. Tunnelling or a crossing off the line can make a real activation energy far lower, and a repulsive centre's field adds to it. Marcus's is (released − λ)²/4λ, for the mean relaxation energy λ, where the two are within twofold. A capture is inverted if it releases more than the final charge's relaxation energy. Light's energies are vertical ones, between the level and that band's edge. They're given where they lie in the gap and both charges keep the carrier on the defect, and don't show that it glows. A width is at half height, for a Gaussian. It takes one vibration along the line for all those in the cell, and so is narrower than they would give wherever soft and stiff ones both take part. A cross-section is for direct capture by many phonons alone, into one final structure, and is the coefficient over √(3kT/m), with the density-of-states mass. It leaves out capture through excited or hydrogen-like states, other vibrations, Auger capture and light, so a real one can be far larger. The carrier is taken to be in its band, though many oxides trap holes by themselves. A host's atom between the sites, with an empty site beside it, has sometimes just swung aside by about 1 Å, with its bonds whole. A small v is a vacancy.", "notes_with_values_in_HSE06_unless_they_name_another_method": ["Some of these results are doubtful; see the notes after them."], "band_gap_eV": {"HSE06": 1.14, "DD-r²SCAN": 1.15, "HISS": 1.42, "r²SCAN": 0.77}, "level_above_valence_band_eV": {"HSE06": 1.02, "DD-r²SCAN": 1.03, "HISS": 1.36, "r²SCAN": 0.76}, "distance_between_the_minima_u½Å": {"HSE06": 2.35, "DD-r²SCAN": 2.3, "HISS": 2.38, "r²SCAN": 2.15}, "longest_move_of_an_atom_Å": {"HSE06": 0.3, "DD-r²SCAN": 0.29, "HISS": 0.31, "r²SCAN": 0.28}, "states": [{"charge": 0, "net_spin_μB": 1, "structure_in_HSE06": "One N lies between the sites, with 3 Si at 1.72 to 1.75 Å. One O lies between the sites, with 2 Si at 1.64 to 1.65 Å. Those two atoms are 2.64 Å apart. Of the host's other atoms, these have drawn apart: Si–Si from 2.36 to 3.12 Å.", "relaxation_energy_eV": {"HSE06": 0.23, "DD-r²SCAN": 0.22, "HISS": 0.28, "r²SCAN": 0.18}, "phonon_energy_meV": {"HSE06": 20, "DD-r²SCAN": 20, "HISS": 22, "r²SCAN": 19}, "Huang_Rhys_factor": {"HSE06": 12.0, "DD-r²SCAN": 11.0, "HISS": 13.0, "r²SCAN": 9.5}}, {"charge": -1, "net_spin_μB": 0, "structure_in_HSE06": "One N lies between the sites, with 3 Si at 1.72 to 1.76 Å. One O lies between the sites, with 2 Si at 1.63 to 1.65 Å. Those two atoms are 2.69 Å apart. Of the host's other atoms, these have drawn apart: Si–Si from 2.36 to 3.12 Å.", "relaxation_energy_eV": {"HSE06": 0.19, "DD-r²SCAN": 0.18, "HISS": 0.21, "r²SCAN": 0.14}, "phonon_energy_meV": {"HSE06": 21, "DD-r²SCAN": 19, "HISS": 21, "r²SCAN": 18}, "Huang_Rhys_factor": {"HSE06": 9.4, "DD-r²SCAN": 9.0, "HISS": 10.0, "r²SCAN": 7.7}}], "electron_capture": {"reaction": "N_i–O_i(0) + e⁻ → N_i–O_i(-1)", "centre": "neutral", "energy_released_eV": {"HSE06": 0.12, "DD-r²SCAN": 0.12, "HISS": 0.07, "r²SCAN": 0.01}, "barrier_on_the_curves_eV": {"HSE06": 0.01, "DD-r²SCAN": 0.01, "HISS": 0.03, "r²SCAN": 0.04}, "Marcus's_barrier_eV": {"HSE06": 0.01, "DD-r²SCAN": 0.01, "HISS": 0.03, "r²SCAN": 0.04}, "absorbed_light_that_frees_the_carrier_eV": {"HSE06": 0.35, "DD-r²SCAN": 0.34, "HISS": 0.35, "r²SCAN": 0.19}, "direct_multiphonon_cross_section_at_300_K_cm²": {"HSE06": 2.4e-14, "DD-r²SCAN": 3.1e-14, "HISS": 6.5e-15, "r²SCAN": 3.4e-15}, "its_range_among_the_hybrids_in_decades": 0.7, "in_HSE06": {"coupling_eV_per_u½Å": 0.033, "coupling_taken_at": "N_i–O_i(-1)", "Sommerfeld_factor_at_300_K": 1.0, "coefficient_at_300_K_cm³_per_s": 5e-07, "cross_section_cm²": {"150 K": 3.6e-14, "450 K": 1.8e-14}, "its_activation_energy_near_300_K_eV": -0.02}}, "hole_capture": {"reaction": "N_i–O_i(-1) + h⁺ → N_i–O_i(0)", "centre": "attractive", "energy_released_eV": {"HSE06": 1.02, "DD-r²SCAN": 1.03, "HISS": 1.36, "r²SCAN": 0.76}, "barrier_on_the_curves_eV": {"HSE06": "not found, as too few points count", "DD-r²SCAN": "not found, as too few points count", "HISS": "not found, as too few points count", "r²SCAN": "not found, as too few points count"}, "Marcus's_barrier_eV": {"HSE06": 0.78, "DD-r²SCAN": 0.87, "HISS": 1.25, "r²SCAN": 0.57}, "emitted_light_eV": {"HSE06": 0.79, "DD-r²SCAN": 0.81, "HISS": 1.07, "r²SCAN": 0.58}, "its_width_at_0_K_eV": {"HSE06": 0.14, "DD-r²SCAN": 0.14, "HISS": 0.17, "r²SCAN": 0.13}, "no_cross_section": "The curves give none."}, "agreement_between_methods": {"the_level_lies": {"in the gap's upper half": "HSE06, DD-r²SCAN, HISS and r²SCAN"}, "the_electron's_capture_is": {"not inverted": "HSE06, DD-r²SCAN, HISS and r²SCAN"}, "the_hole's_capture_is": {"inverted": "HSE06, DD-r²SCAN, HISS and r²SCAN"}, "range_of_λ_among_the_hybrids_as_percent_of_its_mean": 22}, "atoms_in_HSE06": {"orbital_that_takes_the_carrier": "By Löwdin's projections at x = 0.5 and one k-point, which can make like atoms differ, it has 38% on Si3 (mostly p) and 10% on Si8 (mostly p), and 11% on the half of the atoms that is furthest from the defect.", "bonds_and_near_distances_that_change_most_Å_from_0_to_-1": ["Si7–Si8 2.432 → 2.565", "Si3–Si4 2.712 → 2.661", "Si7–Si4 2.419 → 2.378", "Si3–N1 1.723 → 1.760", "Si3–Si6 2.291 → 2.310", "Si3–Si5 2.291 → 2.310"], "columns": "atom | place at x = 0, in Å from the defect's middle | move to x = 1, in Å | moments at x = 0 and 1, in μB", "nearest_atoms": ["N1 | 0.89 -0.89 -0.38 | 0.04 -0.04 0.02 | 0.03 0.00", "O1 | -0.89 0.89 0.38 | 0.01 -0.01 0.02 | 0.01 0.00", "Si1 | -0.26 0.26 -0.98 | 0.04 -0.04 0.06 | 0.01 0.00", "Si2 | -1.99 1.99 0.94 | 0.01 -0.01 0.00 | 0.00 0.00", "Si3 | 1.03 -1.03 1.33 | 0.21 -0.21 0.01 | 0.37 0.00", "Si4 | 2.06 -2.06 -0.95 | 0.01 -0.01 -0.09 | 0.04 0.00", "Si5 | -0.70 -2.19 2.28 | 0.03 0.04 -0.01 | 0.05 0.00", "Si6 | 2.19 0.70 2.28 | -0.04 -0.03 -0.01 | 0.05 0.00", "Si7 | 3.31 -3.31 0.70 | -0.15 0.15 0.07 | 0.06 0.00", "Si8 | 4.76 -4.76 -0.61 | -0.05 0.05 0.06 | 0.05 0.00"]}, "curves_in_HSE06": {"columns": "x | Q in u½Å | the cell's energy in eV above its own minimum, of N_i–O_i(0) | of N_i–O_i(-1). Brackets mark a point that the curve leaves out, as one charge's electrons are changing their state there or before it, and a dash one that wasn't obtained.", "points": ["-2.91 | -6.83 | 2.629 | –", "-2.18 | -5.12 | 1.413 | (1.817)", "-1.47 | -3.44 | 0.615 | (1.037)", "-0.76 | -1.78 | 0.157 | 0.530", "0.00 | 0.00 | 0.000 | 0.194", "0.25 | 0.59 | 0.015 | 0.118", "0.50 | 1.17 | 0.060 | 0.058", "0.75 | 1.76 | 0.131 | 0.016", "1.00 | 2.35 | 0.227 | 0.000", "1.76 | 4.13 | 0.784 | 0.283", "2.04 | 4.78 | 1.221 | 0.659", "2.36 | 5.54 | 2.095 | 1.487", "2.63 | 6.17 | (3.330) | 2.698"]}, "host_crystal": {"primitive_cell_Å": ["0.0000 2.7221 -2.7221", "-2.7221 -2.7221 0.0000", "0.0000 2.7221 2.7221"], "supercell_matrix": [[-3, -6, -3], [-3, 0, 3], [-3, 0, -3]], "nearest_image_Å": 16.3, "means_over_directions_in_HSE06": {"optical_permittivity": 11.22, "static_permittivity": 11.2}, "masses_of_one_band_and_valley_in_HSE06": {"electron": {"density_of_states": 0.32, "harmonic_mean": 0.26}, "hole": {"density_of_states": 0.57, "harmonic_mean": 0.22}}}, "notes_on_the_results": {"notes_with_values_in_HSE06_unless_they_name_another_method": ["N_i–O_i(0) is never the lowest charge (a negative U), by at least 0.04 eV: +1 and -1 are equal at 1.06 eV from the valence band's edge."]}, "run_times": ["HSE06 relaxation and search for lower electronic states in our DFT code, 2 runs (218 atoms): 49 to 64 s each on one H100.", "HSE06 relaxation and search for lower electronic states in our DFT code (218 atoms): 2,315 s on 32 vCPUs (AMD EPYC 9755).", "HSE06 in our DFT code: both charges' relaxations, the points of both curves, and the searches for lower electronic states (218 atoms): 632 s on one H100.", "HSE06 relaxation of the perfect supercell, and band edges in the primitive cell, in our DFT code (216 atoms): 22 s on one H200.", "HSE06 electron–phonon couplings with the band edges in our DFT code (218 atoms): 574 s on one H100.", "DD-r²SCAN in our DFT code: both charges' relaxations, the points of both curves, and the searches for lower electronic states (218 atoms): 878 s on one H100.", "DD-r²SCAN relaxation of the perfect supercell, and band edges in the primitive cell, in our DFT code (216 atoms): 25 s on one H200.", "HISS in our DFT code: both charges' relaxations, the points of both curves, and the searches for lower electronic states (218 atoms): 632 s on one H100.", "HISS relaxation of the perfect supercell, and band edges in the primitive cell, in our DFT code (216 atoms): 36 s on one H200.", "r²SCAN in our DFT code: both charges' relaxations, the points of both curves, and the searches for lower electronic states (218 atoms): 4,695 s on 32 vCPUs (Intel Xeon 6975P-C).", "r²SCAN relaxation of the perfect supercell, and band edges in the primitive cell, in our DFT code (216 atoms): 52 s on 32 vCPUs (AMD EPYC)."]}